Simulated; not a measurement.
{"formula": "LiFe(AsO4)(CO3)", "space_group": "P1", "property": "Bader charges", "method": {"name": "r²SCAN+U (U = 2.5 eV on Fe), with Bader's analysis of the density", "program": "our DFT code", "known_error": "In our tests on over 100 crystals, our DFT code's and VASP's mean charges of an element differed by 0.01 e in the median, and by about 0.3 e at most, in perchlorates, where our DFT code's match a calculation with all the electrons."}, "notes": ["Sites are numbered by element in the order of the structure's list, and are given only where an element's atoms differ by 0.05 e or more.", "A Bader charge is not an oxidation state: in a salt it's usually smaller, and in an alloy it also counts how the atoms share the space.", "Our own script averages the atoms' charges, and gives any maximum of the density on a bond between two like atoms of a non-metal or metalloid to those atoms.", "The remaining notes are on the crystal's structure and ground state.", "In our tests on oxides, the gap in r²SCAN with a U missed measured ones by 0.5 eV on average, and was about as often too wide as too narrow.", "r²SCAN+U can choose the wrong magnetic order, or give one to a crystal that really has none."], "values": {"mean_charges_e": {"Li": 0.92, "Fe": 2.0, "C": 2.43, "As": 2.85, "O": -1.17}, "charges_of_unlike_sites_e": {"O1": -1.15, "O2": -1.17, "O3": -1.12, "O4": -1.24, "O5": -1.26, "O6": -1.12, "O7": -1.16, "O8": -1.18, "O9": -1.08, "O10": -1.05, "O11": -1.27, "O12": -1.24, "O13": -1.18, "O14": -1.19}, "mean_basin_volumes_Å3": {"Li": 3.3, "Fe": 7.5, "C": 3.2, "As": 7.7, "O": 16.3}}, "structure": {"cell": {"a": 5.114, "b": 6.465, "c": 8.585, "alpha": 95.74, "beta": 94.38, "gamma": 94.13}, "sites": [["Li", "1a", 0, 0, 0], ["Li", "1a", 0.3749, 0.5686, 0.4681], ["Fe", "1a", 0.4495, 0.7658, 0.8719], ["Fe", "1a", 0.8224, 0.2491, 0.5522], ["C", "1a", 0.3972, 0.7657, 0.1583], ["C", "1a", 0.9303, 0.265, 0.283], ["As", "1a", 0.3492, 0.2568, 0.7874], ["As", "1a", 0.9137, 0.7704, 0.6377], ["O", "1a", 0.0295, 0.304, 0.7414], ["O", "1a", 0.0989, 0.3295, 0.4018], ["O", "1a", 0.1972, 0.7458, 0.0552], ["O", "1a", 0.231, 0.7086, 0.6739], ["O", "1a", 0.3352, 0.0592, 0.9012], ["O", "1a", 0.3782, 0.7428, 0.2984], ["O", "1a", 0.4889, 0.1804, 0.6213], ["O", "1a", 0.5039, 0.4732, 0.8843], ["O", "1a", 0.6169, 0.8086, 0.1012], ["O", "1a", 0.6976, 0.2196, 0.3267], ["O", "1a", 0.7301, 0.5562, 0.5552], ["O", "1a", 0.7914, 0.852, 0.8114], ["O", "1a", 0.9125, 0.957, 0.5177], ["O", "1a", 0.9828, 0.2435, 0.1451]], "relaxed_in": "r²SCAN+U (U = 2.5 eV on Fe)", "starting_structure": "a calculated one from the Alexandria database"}, "ground_state": {"method": "r²SCAN+U", "program": "our DFT code", "energy_above_hull_meV_per_atom": 106, "magnetic_order": "antiferromagnetic"}, "notes_on_the_results": {"notes": ["The basins leave out 3% of the cell, where the density is under 0.001 electrons per bohr³.", "The remaining notes are on the crystal's structure and ground state.", "The crystal's relaxation began in space group P2_1 with 22 atoms in the primitive cell, and didn't keep that symmetry."]}, "run_times": {"this_property": ["Our DFT code, r²SCAN+U single point with Bader charges (44 atoms, 72 k-points, spin-polarised): 8.3 min on 16 vCPUs (Intel Xeon)."]}}